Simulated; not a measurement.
{"step": "CH3C(CH)NC(CH3)(O)O* → CH3C(CH)NC(CH3)O* + O*", "face": "Cu(111)", "about": "Part of a network of reactions for the thermal atomic layer deposition of Cu on itself. The slab was cut from the crystal at rev-vdW-DF2's lattice (a = 3.608 Å), and is 6.2 Å thick, with its lowest 50% of atoms held. In rev-vdW-DF2's tests of this slab with Cl, CO and an adatom, a finer k-mesh than the energies' moved an energy of adsorption by up to 0.02 eV (1.4%), a wider cell (where the site was the same) by 0.03 eV (2.2%), and more held layers by 0.04 eV (3.0%), where the percentages are of those energies' mean size.", "method": "Plane-wave PAW DFT in our DFT code. rev-vdW-DF2 made the structures and vibrations, from starts that learned potentials proposed, and r²SCAN+rVV10, optB88-vdW and RPBE are single points on those structures. optB88-vdW is close kin to rev-vdW-DF2, so their agreement shows little, and RPBE has no dispersion, so it binds large fragments too weakly. A star marks what is adsorbed. Each fragment is alone in its cell on a clean face, where a film that grows is crowded and rough. Energies are electronic, with no zero-point energy unless they say so. The slab is Cu64, with its lowest 32 atoms held, in a cell of 0.90 nm² by 25 Å, with a dipole correction. Its k-mesh is 2×2 shifted for structures and 4×4 shifted for energies, which are extrapolated from a Gaussian smearing of 0.2 eV. Each energy had a search for lower electronic states. rev-vdW-DF2's also tested for a magnet, and the other methods have spin only where it found one. Wavenumbers are with the slab held still, so by the reduced mass the stretch of a bond to one of its atoms is too low, by up to about half where that atom is much the lighter. Reactants and products are each at their lowest found, and apart, from runs that aren't among those timed here. Atoms count as bonded within 1.22 times the sum of their covalent radii plus 0.1 Å, and hollows of different stacking aren't told apart.", "search": "The learned potential PET-MAD began 18 scans and 40 guesses with the bonds half made, and refined the lowest, which it also tried at 24 other places. Another learned potential climbed from 32 copies of the lowest tops. DFT tried 4 of the lowest paths, and a lower one may exist. Moves between sites and conformers are taken to be faster than the step. One calculator jumped between all these structures, which is the likely cause of any warning on its trajectory's energy.", "known_errors": ["Against 15 barriers of small molecules on Ru, Rh, Ir and NiAl, derived from measurements (three are those of functionals that match molecular beams, one of them RPBE), the mean absolute error was 0.41 eV (46% of the mean size) in rev-vdW-DF2, 0.50 (55%) in r²SCAN+rVV10, 0.35 (39%) in optB88-vdW and 0.16 (18%) in RPBE. On average rev-vdW-DF2 put the 7 from the gas 0.56 eV (77%) too low, the 5 splittings on the surface 0.29 eV (31%) too low and the 3 recombinations 0.28 eV (22%) too high. In rev-vdW-DF2, 29 differences between them of over 0.2 eV (0.87 on average) were 58% off, and 86% had the right sign. So rev-vdW-DF2 missed our pass mark (0.2 eV and 25%, with differences under 50% off and 85% right in sign). RPBE met it. Trends between faces are barely tested. No measured case had a halogen, a precursor or a large ligand, or was on Mo or a silicide.", "A random 162 steps were searched again on PET-MAD alone, about three times as hard and from another seed. In rev-vdW-DF2 its top was over 0.1 eV lower (about 14% of a typical barrier) in 24, and that much higher in 11. Only 10 of the lower ones were converged saddles that lead to the products, and those were at most 0.5 eV lower.", "As a test of the program alone, VASP made r²SCAN+rVV10 single points on the same structures for 1099 steps of smaller fragments without spin. Its barriers differed from our DFT code's by a mean 0.004 eV (0.6% of their mean size), and by at most 0.03."], "outcome": "The top is a saddle that was converged on DFT's forces, with a negative curvature along its mode. DFT relaxations from its two sides gave the structures before and after it. Those could stop at 0.05 eV/Å, so either may be a shelf and no true minimum.", "top_above_the_reactants_eV": {"rev-vdW-DF2": 0.19, "r²SCAN+rVV10": 0.21, "optB88-vdW": 0.17, "RPBE": 0.2, "range": "0.04 eV, 21% of their mean size (0.04 eV without RPBE)"}, "reaction_energy_eV": {"rev-vdW-DF2": -0.69, "r²SCAN+rVV10": -0.71, "optB88-vdW": -0.72, "RPBE": -0.9, "range": "0.21 eV, 28% of their mean size (0.03 eV without RPBE)", "signs": "agree"}, "rates": {"about": "By transition-state theory, at kT/h over the highest in free energy of the top and the two sides, with no tunnelling, diffusion or count of equivalent paths. Where two fragments meet, a constant is per site, and is to be multiplied by both coverages. The adsorbate's atoms vibrate harmonically on a rigid slab, with imaginary modes and those under 50 cm⁻¹ raised to that, which understates the entropy of what is loosely bound.", "°C": [200, 300, 400], "forward": {"rev-vdW-DF2_zero_point_change_to_the_top_eV": -0.03, "rev-vdW-DF2_prefactor_over_the_top_at_300_°C_per_s": "6.7e+12", "log10_rate_constant_per_s": {"rev-vdW-DF2": [11.1, 11.4, 11.7], "r²SCAN+rVV10": [10.8, 11.2, 11.5], "optB88-vdW": [11.3, 11.6, 11.8], "RPBE": [10.9, 11.3, 11.6], "range": [0.5, 0.4, 0.3], "range_without_RPBE": [0.5, 0.4, 0.3]}}, "backward": {"rev-vdW-DF2_zero_point_change_to_the_top_eV": -0.04, "rev-vdW-DF2_prefactor_over_the_top_at_300_°C_per_s": "1.6e+12", "log10_rate_constant_per_s": {"rev-vdW-DF2": [3.2, 4.8, 5.9], "r²SCAN+rVV10": [2.7, 4.4, 5.6], "optB88-vdW": [3.1, 4.7, 5.8], "RPBE": [0.8, 2.8, 4.3], "range": [2.4, 2.0, 1.6], "range_without_RPBE": [0.5, 0.4, 0.3]}}}, "in_rev-vdW-DF2": {"apart": {"CH3C(CH)NC(CH3)(O)O*": "C to 2 Cu; N to 1 Cu; O to 2 Cu (×2)", "CH3C(CH)NC(CH3)O*": "C to 2 Cu; N to 1 Cu; O to 1 Cu", "O*": "O to 3 Cu"}, "along_the_path": {"before": {"eV_against_the_top_on_the_structures_mesh": -0.19, "parting_C9–O14_Å": 1.42, "bonded": "C to 2 Cu; N to 1 Cu; O to 2 Cu (×2)"}, "top": {"eV_against_the_top_on_the_structures_mesh": 0.0, "parting_C9–O14_Å": 1.75, "bonded": "C to 2 Cu; N to 1 Cu; O to 3 Cu; O to 2 Cu"}, "after": {"eV_against_the_top_on_the_structures_mesh": -1.02, "parting_C9–O14_Å": 3.27, "bonded": "C to 2 Cu; N to 1 Cu; O to 3 Cu; O to 1 Cu"}}, "at_the_top": {"bonds_to_the_slab_Å": {"C1–Cu(s)": [2.02, 2.02], "N8–Cu(s)": [1.96], "O14–Cu(s)": [1.94, 2.04, 2.11], "O15–Cu(s)": [2.08, 2.12]}, "own_bonds_Å": {"C1–C3": 1.42, "C3–C4": 1.51, "C3–N8": 1.34, "N8–C9": 1.41, "C9–C10": 1.51, "C9–O14": 1.75, "C9–O15": 1.35}, "bader_charge_e": -1.68, "bader_charges_e": {"C1": -0.39, "C3": 0.51, "C4": 0.03, "N8": -1.13, "C9": 1.17, "C10": 0.06, "O14": -0.94, "O15": -1.1}, "work_function_eV": {"clean": 5.02, "with_it": 4.25}, "d_band_centre_of_the_bonded_atoms_when_clean_eV": -2.44, "largest_move_of_a_slab_atom_Å": 0.17, "wavenumbers_cm-1": "412i 55 95 110 181 199 208 232 263 283 295 319 344 409 439 493 521 566 620 643 722 786 902 968 992 1001 1007 1115 1166 1224 1294 1342 1352 1392 1413 1423 1444 1450 2949 2959 2993 3016 3036 3045 3071", "structure_Å": "C1 0.00 0.00 1.67; H2 -0.04 -0.92 2.26; C3 0.34 1.15 2.44; C4 0.77 0.94 3.87; H5 1.86 1.11 3.97; H6 0.26 1.63 4.56; H7 0.56 -0.09 4.18; N8 0.28 2.35 1.85; C9 0.77 3.61 2.23; C10 1.24 3.95 3.63; H11 1.62 4.98 3.61; H12 2.04 3.28 3.97; H13 0.39 3.91 4.33; O14 2.27 3.67 1.35; O15 0.04 4.61 1.69; Cu(s) -1.33 0.11 0.15; Cu(s) 1.23 0.05 0.06; Cu(s) -0.11 2.32 -0.07; Cu(s) 2.50 2.27 0.02; Cu(s) 1.22 4.70 -0.07; Cu(s) 3.76 4.58 0.16; Cu(s) -1.34 4.55 0.13"}}, "run_times": ["a search for a fragment's poses with the learned potential PET-MAD (79 atoms): 751 s on 16 vCPUs (Intel Xeon).", "a search for a step's saddles with the learned potential PET-MAD (79 atoms): 1,336 s on 16 vCPUs (AMD EPYC).", "rev-vdW-DF2 search for a saddle and its ends in our DFT code, with the learned potential PET-MAD choosing the steps, 2 runs (79 atoms): 440 to 1,274 s each on 16 vCPUs (AMD EPYC, Intel Xeon).", "rev-vdW-DF2 relaxation of a slab in our DFT code (64 atoms): 33 s on 16 vCPUs (AMD EPYC).", "rev-vdW-DF2 single point on a slab in our DFT code, with a search for lower electronic states, 3 runs (64 to 79 atoms): 22 to 493 s each on 16 vCPUs (AMD EPYC).", "r²SCAN+rVV10 single point on a slab in our DFT code, with a search for lower electronic states, 2 runs (64 to 79 atoms): 210 to 277 s each on 16 vCPUs (AMD EPYC).", "optB88-vdW single point on a slab in our DFT code, with a search for lower electronic states, 2 runs (64 to 79 atoms): 73 to 488 s each on 16 vCPUs (Intel Xeon).", "RPBE single point on a slab in our DFT code, with a search for lower electronic states, 2 runs (64 to 79 atoms): 50 to 112 s each on 16 vCPUs (AMD EPYC, Intel Xeon).", "searches for saddles and their ends with a learned potential, and not DFT (79 atoms): 24 s on one shared H100.", "rev-vdW-DF2 force constants of an adsorbate by finite differences in our DFT code, 3 runs (79 atoms): 491 to 960 s each on 16 vCPUs (AMD EPYC, Intel Xeon)."]}